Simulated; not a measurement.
{"material": "amorphous Ge₀.₇Zr₀.₃O₂ on monolayer WS₂", "family": "amorphous insulators on monolayer channels", "design": {"channel": "WS2", "host": "Ge", "guest": "Zr", "share": 0.3, "nitrogen": 0}, "what": "one cell of amorphous Ge₀.₇Zr₀.₃O₂", "formula": "Zr11Ge26O74", "method": "Quenched from the melt with the learned potential PET-MAD, which also gave the vibrations, and relaxed with its cell in r²SCAN (our DFT code). The gap with vibrations is from one snapshot, so its difference from the gap at rest is noisy. A gap is at Γ. It passes over one filled level for every 20 anions, and up to as many empty ones that are spread over fewer than ten atoms. The optical permittivity is from r²SCAN in VASP.", "check_against_measurements": {"summary": "This method failed its check, against 20 barriers for holes by photoemission on MoS₂ and WS₂ of one or more layers. A change of insulator was 1.31 eV off (root mean square), where 0.5 was allowed and predicting no change gives 1.28. The values were 1.0 eV off, and the worst, one each of TiO₂ and ZnO, 2.5 eV. Three changes of channel on silica were 0.95 eV off, against 0.57. Six conduction edges by internal photoemission were from 0.4 eV too low to 1.4 eV too high. These figures are from before hydrogen was tethered to the anions in the melt. The channel's gap, which the barrier for electrons subtracts, is unchecked, as are the density, the permittivity and the bonds.", "properties": {}}, "caveats": ["By our own rule, a cell is partly crystallised if its cations' strongest Bragg peak is over half a perfect crystal's. Glassy ones have 0.15 to 0.4 of it, and some lie between.", "The hybrid's gaps of these glasses can miss those of real films by about 2 eV either way. Silica's is 9.9 eV against a measured 8.9 (Afanas'ev and Stesmans, 2000)."], "quench_ps": 15.0, "partly_crystallised": false, "density_g_cm3": 4.023, "optical_permittivity_zz": 3.037, "gap_ev": {"r2scan": 4.08, "hse06": 5.254, "dielectric_dependent_pbe0": 6.834, "dielectric_dependent_pbe0_with_vibrations": 6.529}, "cations": {"Ge": {"anions_around": 4.038, "median_bond_angstrom": 1.751}, "Zr": {"anions_around": 5.636, "median_bond_angstrom": 2.082}}, "largest_force_left_ev_angstrom": 0.029, "structure_from_learned_potential": {"lattice_angstrom": [[11.913, 0.0, 0.0], [0.0, 11.913, 0.0], [0.0, 0.0, 11.913]], "sites_fractional": [["Zr", 0.9525, 0.8074, 0.5892], ["O", 0.7284, 0.9131, 0.2766], ["O", 0.8699, 0.7121, 0.2703], ["Ge", 0.6447, 0.2339, 0.0906], ["Ge", 0.7794, 0.1576, 0.8929], ["Zr", 0.0181, 0.7159, 0.8813], ["O", 0.835, 0.7765, 0.8587], ["Ge", 0.1843, 0.5154, 0.2198], ["Ge", 0.481, 0.6062, 0.6342], ["O", 0.5002, 0.2285, 0.0537], ["Ge", 0.8652, 0.4424, 0.3233], ["O", 0.1294, 0.4917, 0.0832], ["O", 0.2525, 0.3513, 0.6591], ["Ge", 0.9575, 0.1756, 0.2799], ["Ge", 0.2632, 0.5733, 0.8039], ["Ge", 0.5258, 0.956, 0.8048], ["O", 0.6901, 0.68, 0.4597], ["O", 0.5566, 0.8773, 0.4481], ["Ge", 0.4202, 0.2088, 0.5055], ["O", 0.7314, 0.4499, 0.3878], ["O", 0.9523, 0.6577, 0.0256], ["O", 0.0228, 0.3366, 0.5361], ["O", 0.6094, 0.5268, 0.6225], ["Ge", 0.9213, 0.32, 0.6408], ["O", 0.0107, 0.8501, 0.7614], ["O", 0.4062, 0.1867, 0.6492], ["Ge", 0.4669, 0.7239, 0.8676], ["O", 0.462, 0.4711, 0.0206], ["O", 0.5244, 0.0911, 0.8567], ["O", 0.1359, 0.7846, 0.9615], ["O", 0.6021, 0.8679, 0.0813], ["O", 0.9888, 0.3535, 0.7679], ["O", 0.9744, 0.9165, 0.2385], ["O", 0.6964, 0.3638, 0.0525], ["Zr", 0.6512, 0.3918, 0.7454], ["Zr", 0.7173, 0.791, 0.9975], ["O", 0.8729, 0.6624, 0.6214], ["O", 0.5163, 0.7124, 0.7286], ["O", 0.4199, 0.3395, 0.2678], ["O", 0.2908, 0.2517, 0.4422], ["Ge", 0.0194, 0.2432, 0.8615], ["O", 0.0645, 0.9994, 0.0304], ["O", 0.0547, 0.7408, 0.4782], ["O", 0.8402, 0.8964, 0.0522], ["Zr", 0.7712, 0.5624, 0.5395], ["Ge", 0.2005, 0.3916, 0.9991], ["O", 0.2903, 0.3399, 0.1063], ["O", 0.8375, 0.0335, 0.8354], ["O", 0.8891, 0.495, 0.19], ["O", 0.3253, 0.5527, 0.2053], ["Ge", 0.8766, 0.6337, 0.1459], ["O", 0.4556, 0.0756, 0.4593], ["O", 0.1597, 0.5396, 0.5053], ["Ge", 0.559, 0.9976, 0.5289], ["O", 0.2904, 0.8828, 0.1247], ["O", 0.203, 0.9658, 0.8104], ["Zr", 0.179, 0.3763, 0.5114], ["O", 0.1165, 0.2781, 0.9642], ["O", 0.055, 0.1304, 0.7764], ["O", 0.5236, 0.308, 0.4733], ["O", 0.3385, 0.662, 0.8942], ["O", 0.0998, 0.1968, 0.266], ["O", 0.259, 0.4433, 0.8745], ["Ge", 0.0639, 0.6094, 0.4219], ["O", 0.6862, 0.065, 0.5248], ["O", 0.5474, 0.7445, 0.2769], ["O", 0.8064, 0.9021, 0.6465], ["O", 0.31, 0.0994, 0.2428], ["O", 0.914, 0.0978, 0.3943], ["Ge", 0.3711, 0.9956, 0.1646], ["Ge", 0.0781, 0.9894, 0.7394], ["Ge", 0.5948, 0.8763, 0.2262], ["Zr", 0.2573, 0.2503, 0.264], ["O", 0.4854, 0.3776, 0.7541], ["O", 0.8701, 0.186, 0.6285], ["Ge", 0.9424, 0.9848, 0.1108], ["Zr", 0.6235, 0.5131, 0.0266], ["O", 0.3466, 0.5612, 0.6799], ["Ge", 0.3646, 0.2975, 0.7382], ["O", 0.6758, 0.4906, 0.8666], ["Ge", 0.4301, 0.1565, 0.9486], ["O", 0.1776, 0.4051, 0.3209], ["O", 0.7375, 0.6438, 0.0891], ["O", 0.7064, 0.2443, 0.802], ["Ge", 0.7957, 0.9012, 0.7898], ["O", 0.1239, 0.6173, 0.7927], ["O", 0.9001, 0.2226, 0.9417], ["Ge", 0.5607, 0.7343, 0.4234], ["O", 0.8924, 0.3031, 0.3136], ["O", 0.5766, 0.681, 0.953], ["O", 0.5612, 0.4829, 0.2092], ["O", 0.6466, 0.232, 0.2376], ["O", 0.4986, 0.9865, 0.2351], ["O", 0.4581, 0.6577, 0.4973], ["O", 0.514, 0.9523, 0.6617], ["Zr", 0.5881, 0.3575, 0.3258], ["O", 0.022, 0.983, 0.6016], ["O", 0.8723, 0.8775, 0.452], ["O", 0.8021, 0.4115, 0.6335], ["Ge", 0.4173, 0.4452, 0.1588], ["Zr", 0.2062, 0.9304, 0.9802], ["Ge", 0.8605, 0.8557, 0.3077], ["O", 0.3516, 0.0539, 0.02], ["O", 0.6555, 0.8913, 0.8465], ["O", 0.9281, 0.533, 0.4282], ["O", 0.0982, 0.6188, 0.2789], ["O", 0.3345, 0.2325, 0.8682], ["O", 0.8996, 0.1191, 0.1566], ["O", 0.4321, 0.8687, 0.8772], ["O", 0.7048, 0.1231, 0.0153], ["Zr", 0.8526, 0.0502, 0.5364]]}, "structure_after_r2scan": {"lattice_angstrom": [[11.576, -0.088, -0.048], [-0.088, 12.282, 0.025], [-0.048, 0.025, 11.835]], "sites_fractional": [["Zr", 0.956, 0.8093, 0.5882], ["O", 0.7305, 0.909, 0.2768], ["O", 0.8824, 0.7202, 0.275], ["Ge", 0.648, 0.2382, 0.0857], ["Ge", 0.7724, 0.1543, 0.8856], ["Zr", 0.0187, 0.7204, 0.8805], ["O", 0.8345, 0.7843, 0.8596], ["Ge", 0.1857, 0.514, 0.2198], ["Ge", 0.4788, 0.6074, 0.6364], ["O", 0.5, 0.2342, 0.0442], ["Ge", 0.8716, 0.4444, 0.3252], ["O", 0.1263, 0.4899, 0.0831], ["O", 0.2477, 0.3474, 0.6567], ["Ge", 0.9502, 0.1798, 0.2801], ["Ge", 0.2586, 0.5686, 0.8053], ["Ge", 0.5118, 0.9496, 0.8072], ["O", 0.6906, 0.678, 0.4594], ["O", 0.5574, 0.8735, 0.4541], ["Ge", 0.42, 0.2021, 0.504], ["O", 0.7361, 0.4482, 0.393], ["O", 0.9561, 0.6671, 0.0296], ["O", 0.0157, 0.3393, 0.5275], ["O", 0.6077, 0.5284, 0.6247], ["Ge", 0.9185, 0.3182, 0.6382], ["O", 0.0201, 0.8501, 0.7572], ["O", 0.404, 0.1851, 0.6489], ["Ge", 0.4644, 0.7203, 0.871], ["O", 0.4666, 0.4734, 0.02], ["O", 0.5208, 0.0834, 0.8519], ["O", 0.1445, 0.7868, 0.9565], ["O", 0.5948, 0.8642, 0.0803], ["O", 0.9937, 0.3437, 0.765], ["O", 0.9812, 0.9264, 0.2383], ["O", 0.7027, 0.3648, 0.0485], ["Zr", 0.6515, 0.3942, 0.7471], ["Zr", 0.7175, 0.7913, 0.0011], ["O", 0.8754, 0.666, 0.6216], ["O", 0.5141, 0.7116, 0.731], ["O", 0.4223, 0.343, 0.2706], ["O", 0.2901, 0.2521, 0.4405], ["Ge", 0.0227, 0.2363, 0.8596], ["O", 0.0651, 0.0007, 0.023], ["O", 0.0625, 0.7385, 0.482], ["O", 0.839, 0.9015, 0.0537], ["Zr", 0.7726, 0.564, 0.5412], ["Ge", 0.1967, 0.3919, 0.9997], ["O", 0.2919, 0.3447, 0.1065], ["O", 0.8231, 0.035, 0.8205], ["O", 0.8898, 0.5052, 0.194], ["O", 0.3312, 0.5502, 0.2072], ["Ge", 0.8827, 0.641, 0.1525], ["O", 0.4461, 0.0693, 0.4617], ["O", 0.168, 0.5365, 0.5046], ["Ge", 0.5483, 0.9905, 0.5339], ["O", 0.2865, 0.8928, 0.1333], ["O", 0.2138, 0.97, 0.8093], ["Zr", 0.1783, 0.3769, 0.5069], ["O", 0.1146, 0.2769, 0.9689], ["O", 0.0618, 0.127, 0.7767], ["O", 0.5304, 0.2955, 0.4727], ["O", 0.337, 0.6514, 0.8991], ["O", 0.0979, 0.1946, 0.2716], ["O", 0.251, 0.4403, 0.8716], ["Ge", 0.072, 0.6116, 0.4249], ["O", 0.6788, 0.0587, 0.5394], ["O", 0.5424, 0.7468, 0.2791], ["O", 0.804, 0.8956, 0.6436], ["O", 0.3199, 0.112, 0.2364], ["O", 0.8993, 0.1085, 0.3957], ["Ge", 0.3736, 0.002, 0.1679], ["Ge", 0.0845, 0.9906, 0.7389], ["Ge", 0.5928, 0.8738, 0.2262], ["Zr", 0.257, 0.2532, 0.2625], ["O", 0.4821, 0.3752, 0.7551], ["O", 0.8667, 0.1869, 0.6275], ["Ge", 0.9437, 0.991, 0.1097], ["Zr", 0.6324, 0.5129, 0.0279], ["O", 0.3434, 0.5564, 0.6815], ["Ge", 0.361, 0.293, 0.7358], ["O", 0.6814, 0.4937, 0.8663], ["Ge", 0.4307, 0.1549, 0.9436], ["O", 0.1746, 0.4039, 0.3179], ["O", 0.7392, 0.6496, 0.0956], ["O", 0.7019, 0.248, 0.8011], ["Ge", 0.7866, 0.9009, 0.7867], ["O", 0.1178, 0.6166, 0.7932], ["O", 0.9002, 0.2103, 0.9374], ["Ge", 0.5586, 0.7352, 0.426], ["O", 0.8925, 0.3105, 0.2962], ["O", 0.5793, 0.6793, 0.9544], ["O", 0.5716, 0.4781, 0.21], ["O", 0.6488, 0.2334, 0.2333], ["O", 0.5032, 0.9857, 0.2401], ["O", 0.4534, 0.6591, 0.4995], ["O", 0.4927, 0.9443, 0.6636], ["Zr", 0.5944, 0.3527, 0.3266], ["O", 0.0224, 0.9861, 0.602], ["O", 0.8814, 0.8844, 0.4513], ["O", 0.8024, 0.4127, 0.6345], ["Ge", 0.4223, 0.4455, 0.1594], ["Zr", 0.2115, 0.9302, 0.9799], ["Ge", 0.8681, 0.8597, 0.3071], ["O", 0.3581, 0.0514, 0.0191], ["O", 0.6456, 0.8865, 0.8464], ["O", 0.9331, 0.5361, 0.4303], ["O", 0.1045, 0.6176, 0.28], ["O", 0.3296, 0.2278, 0.8655], ["O", 0.8974, 0.1199, 0.1551], ["O", 0.4205, 0.8594, 0.882], ["O", 0.6995, 0.1255, 0.012], ["Zr", 0.851, 0.0503, 0.5407]]}, "run_times": ["r²SCAN and HSE06 on the channel in our DFT code, 2 runs (3 to 12 atoms): 22 to 28 s each on 16 vCPUs (AMD EPYC, Intel Xeon).", "melt, quench and vibrations of the glass with PET-MAD, 6 runs (111 atoms): 2,036 to 2,471 s each on 4 vCPUs (AMD EPYC).", "r²SCAN relaxation of the glass in our DFT code, 6 runs (111 atoms): 193 to 718 s each on 16 vCPUs (AMD EPYC, Intel Xeon).", "levels of the glass in our DFT code, once with HSE06 and twice with dielectric-dependent PBE0, 6 runs (111 atoms): 294 to 1,999 s each on 16 vCPUs (AMD EPYC, Intel Xeon).", "melt and quench of the film with PET-MAD, 16 runs (132 atoms): 1,070 to 3,386 s each on 4 vCPUs (AMD EPYC, Intel Xeon).", "relaxation of the sheet on the film with PET-MAD and D3, 16 runs (168 atoms): 428 to 633 s each on 4 vCPUs (AMD EPYC).", "r²SCAN+rVV10 relaxation of the stack in our DFT code, 16 runs (168 atoms): 68 to 297 s each on 16 vCPUs (AMD EPYC, Intel Xeon)."]}